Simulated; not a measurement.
{"material": "amorphous Zr₆₃Si₂₉Hf₈ oxide", "nominal_atomic_percent": {"Hf": 2.67, "O": 66.67, "Si": 9.67, "Zr": 21.0}, "how_its_cells_were_made": "The learned potential PET-MAD-S 1.6 cooled 6 melts of about 100 atoms (starting temperature 3900 to 4500 K) at 85 to 98 K/ps, with its pressure corrected to DFT's, to 45% of their starting temperature, and then to 300 K in a few ps. VASP, in r²SCAN+rVV10 without spin, then relaxed each glass's atoms and volume at 0 K. Springs kept the hot anions from pairing. So fast a quench leaves more disorder than a real glass has, and the composition may really crystallise or unmix.", "cell": "Number 4 of 6. One cell's values scatter about the glass's.", "atoms_in_the_cell": {"Hf": 3, "O": 68, "Si": 10, "Zr": 21}, "structure": {"method": "A learned potential's quench, last relaxed in r²SCAN+rVV10 by our DFT code.", "cubic_cell_side_angstrom": 11.001, "positions_angstrom": {"Hf": [[1.85, 8.45, 4.78], [9.55, 1.48, 4.28], [6.83, 3.18, 4.79]], "O": [[3.54, 7.34, 4.74], [7.43, 8.3, 5.96], [6.91, 8.64, 8.39], [3.95, 2.8, 0.3], [6.43, 10.79, 6.91], [2.48, 2.3, 4.31], [8.93, 2.78, 5.93], [7.86, 8.39, 3.0], [6.86, 10.66, 2.07], [6.07, 4.76, 5.67], [5.44, 2.56, 3.5], [5.15, 8.31, 2.1], [6.78, 5.84, 10.62], [1.8, 6.21, 9.63], [4.95, 8.61, 6.72], [4.21, 0.32, 2.38], [0.58, 8.42, 10.8], [3.51, 4.79, 3.72], [2.34, 6.46, 1.24], [0.75, 3.95, 6.02], [9.13, 10.72, 6.33], [7.5, 4.97, 1.92], [5.85, 9.41, 4.31], [10.38, 6.11, 10.84], [1.02, 6.64, 4.13], [9.07, 8.51, 0.23], [8.59, 2.98, 8.62], [4.26, 6.9, 10.99], [10.69, 1.64, 10.57], [3.66, 3.04, 6.73], [8.78, 0.07, 0.21], [9.53, 7.05, 4.54], [6.35, 8.92, 10.72], [10.48, 7.58, 2.13], [2.13, 3.93, 1.76], [10.48, 1.43, 7.82], [2.21, 0.77, 6.65], [1.3, 10.51, 8.97], [4.05, 10.54, 8.25], [2.44, 8.53, 2.82], [9.34, 3.42, 0.9], [4.4, 0.57, 5.26], [5.94, 6.2, 7.74], [6.56, 3.22, 0.04], [8.42, 3.22, 3.47], [9.83, 9.8, 8.84], [2.35, 8.98, 6.72], [0.21, 10.37, 1.44], [2.0, 10.6, 4.21], [7.72, 0.65, 9.07], [0.03, 9.09, 5.67], [5.88, 6.73, 3.83], [0.23, 1.07, 5.3], [10.63, 2.09, 2.8], [9.42, 10.5, 3.64], [3.16, 9.72, 0.44], [10.65, 4.96, 8.48], [5.61, 0.77, 10.84], [2.04, 1.44, 1.64], [3.71, 5.51, 6.6], [3.73, 8.07, 8.88], [4.88, 4.9, 1.42], [5.09, 2.38, 8.87], [4.42, 4.89, 9.43], [7.45, 1.14, 4.67], [10.13, 5.09, 2.78], [6.28, 2.43, 6.67], [1.1, 4.04, 10.51]], "Si": [[6.38, 4.78, 0.75], [6.48, 9.19, 6.92], [1.87, 0.99, 5.08], [5.24, 2.28, 10.47], [10.39, 7.57, 0.5], [6.26, 8.22, 3.29], [10.56, 6.54, 3.43], [3.64, 9.12, 7.65], [0.42, 5.35, 9.8], [8.88, 4.19, 2.26]], "Zr": [[5.21, 6.63, 5.78], [2.57, 7.91, 10.59], [8.68, 2.11, 10.35], [3.12, 4.9, 0.0], [8.74, 9.88, 1.88], [2.13, 10.44, 2.11], [5.19, 10.12, 0.84], [7.99, 9.75, 9.7], [0.26, 10.68, 7.2], [5.67, 7.08, 9.55], [0.56, 2.73, 1.17], [9.11, 8.95, 5.03], [11.0, 10.56, 10.38], [2.61, 4.23, 5.44], [5.72, 0.35, 3.82], [3.57, 2.74, 2.47], [5.11, 4.22, 7.66], [7.99, 1.24, 7.14], [10.38, 3.35, 7.31], [4.42, 1.12, 7.11], [3.71, 6.7, 2.74]]}}, "density": {"method": "The volume that VASP's r²SCAN+rVV10 gave after the learned potential's quench.", "known_error": "It was 4% from the measured density (root mean square) in 45 oxide glasses and dense films.", "g_per_cm3": 4.76}, "thermal_conductivity": {"method": "Calculated by the harmonic theory of Allen and Feldman, in r²SCAN+rVV10 without spin, by our plane-wave PAW DFT code. That relaxed the cell's atoms again at its volume, to 0.003 eV/Å, and found its force constants by perturbation theory, at 500 eV and Γ. They were interpolated to 4×4×4 wavevectors, with the long-ranged forces of the Born charges. A mode's diffusivity sums its couplings to the others by the heat flux, and we gave that sum's delta function a Gaussian's standard deviation of 1.2 meV, which is four spacings of the lower half of the modes. The modes have Bose–Einstein statistics, and the structure is frozen at every temperature. Anharmonicity, the long free paths of sound waves, any electrons' heat and a film's interfaces are left out.", "known_error": "It usually reads low, and it failed its check on films. For about 55 bulk oxide glasses at room temperature, it gave a median 0.8 of the measured value, and 0.65 to 1.1 for eight in ten. About a quarter of those were measured as diffusivities, which we multiplied by our own heat capacities. For 19 oxide and nitride films the median was 0.8 too, but that range was 0.5 to 1.6, and it predicted the changes between one laboratory's films no better than assuming none. In–Zn and In–Ga–Zn oxides read 0.45 to 0.75, and no oxide of Hf or Zr could be checked. Other temperatures are nearly unchecked, and the cold values can be much lower still, as Si₃N₄'s was at 100 K.", "at_300_k_w_per_m_k": 0.816, "along_x_y_and_z_at_300_k_w_per_m_k": [0.783, 0.8, 0.866], "by_temperature_w_per_m_k": {"100 K": 0.4, "150 K": 0.561, "200 K": 0.675, "250 K": 0.757, "300 K": 0.816, "400 K": 0.892, "500 K": 0.936, "600 K": 0.963}}, "dielectric_response": {"method": "Perturbation theory in r²SCAN+rVV10 by our DFT code, on a shifted 2×2×2 mesh, with the ions' part from the harmonic modes at Γ. One soft mode can dominate that part in a cell.", "known_error": "These weren't themselves checked against measurements. In 356 oxide cells both constants were a median 2% above those of a method in VASP, whose static constant erred by about 25% against measured oxides. That one was 1.6 to 1.8 times too high for five of nine films with much La or Zr, and only 0.4 to 0.6 of the four highest measured constants, those of Nb₂O₅, SrTa₂O₆, LaLuO₃ and a bismuth borate.", "electronic_dielectric_constant": 3.8, "static_dielectric_constant": 16.6, "mean_born_charges_e": {"Hf": 4.79, "O": -2.27, "Si": 3.59, "Zr": 4.96}}, "run_times": ["r²SCAN+rVV10 relaxation, perturbation theory with a field and Allen–Feldman sums in our DFT code (102 atoms): 537 s on 16 vCPUs (AMD EPYC)."]}